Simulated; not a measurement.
{"title": "The residual resistivity of TaSi2 (C40) with O between the sites, 12.2 for each 100 of all its sites", "composition, at.%": {"Ta": 29.7, "Si": 59.4, "O": 10.8}, "the perfect crystal": "TaSi2 (C40), P6_222 (180)", "series": ["The residual resistivity of TaSi2 (C40) with O between the sites", "The residual resistivity of TaSi2 (C40) with defects, about 12 for each 100 of all the crystal's sites", "The residual resistivity of conductors with O between the sites, about 12 for each 100 of all the crystal's sites"], "method": "The Kubo–Greenwood formula, summed by our own script on the levels and velocities of plane-wave PAW DFT in VASP 6.6.1, in r²SCAN, PBEsol and LDA, all on structures that PBEsol relaxed at 520 eV on 2×2×2 k-points. Each method has one self-consistent run on each cell, on 8 other inequivalent k-points, at 400 eV, with a Gaussian smearing of 0.1 eV and the PBE PAW datasets O, Si and Ta. The runs have no spin, and no moments were tried. A periodic cell conducts perfectly by itself, so each one's conductivity, as a mean over directions, was summed with an added scattering rate η of 0.1 to 0.5 eV (a Lorentzian's half width), and fitted to 1/(ρ + aη) + cη. The result is the cells' mean ρ, and the extrapolation is our own. The atoms are at rest, so it leaves out phonons, as well as grain boundaries, surfaces, spin–orbit coupling and localisation beyond the cell.", "structures found by": "Three supercells of different shapes each had 63 Ta and 126 Si sites. In each, 23 O atoms were put at random, but at least 2.45 Å apart, on images of one place. That place is the lowest that the learned potential PET-MAD found for a lone one, by relaxing it from 8 holes and points between neighbours. Each cell was shaken and relaxed on PET-MAD, and PBEsol then relaxed its atoms and its cell. The disorder is frozen in, and wasn't annealed. We didn't calculate whether the crystal would hold so much, or would hold it in this form, so a real film may instead have other defects, clusters or a second phase.", "our tests": "We compared about 680 of our results with about 3 defects for each 100 sites, in PBEsol, with the dilute limit by another method and program, which they needn't match exactly. In hosts with ample carriers, about 530 defects with no spin gave a median of 0.99 times that limit, with four fifths between 0.78 and 1.22 times, and all between 0.3 and 2.5. Another 70 weak scatterers, whose limit is under 5 µΩ·cm, gave 0.8 to 2.3 times, and 34 that were run with spin 0.2 to 1.9. In semimetals and other hosts with few carriers, 46 gave 0.1 to 3.3 times. That leaves out the cases that we call unresolved and ten whose guests lay in another place, and no larger amount was compared. The functionals share these errors, so their spread is no bound on them.", "lab check": "This method narrowly passed its lab check on crystals. r²SCAN (or PBEsol, for three with moments) was off by a factor of 1.32 on average, where our limit for passing is 1.35, against the measured residual resistivities of 21 crystals with 2 to 26% of vacancies or solutes. It gave 0.6 to 1.3 times the measured value, but 3.5 times for one nitride whose perfect crystal is unstable. It put in the right order all ten pairs that differ only in amount, and whose measured values differ by over 20%. None had interstitials or exchanged atoms, and none was of NiAl, TiN, Ru, Mo, Rh or Ir.", "results": {"r²SCAN": {"the residual resistivity, in µΩ·cm": 270, "the same from each cell alone, µΩ·cm": [286, 267, 258], "the same from η of 0.2 to 0.6 eV, µΩ·cm": 277, "the same for the perfect crystal, which should give zero, µΩ·cm": 5.6, "states at the Fermi level, per eV and atom": 0.29, "the perfect crystal's states there": 0.34}, "PBEsol": {"the residual resistivity, in µΩ·cm": 257, "the same from each cell alone, µΩ·cm": [272, 253, 246], "the same from η of 0.2 to 0.6 eV, µΩ·cm": 263, "the same for the perfect crystal, which should give zero, µΩ·cm": 6.5, "states at the Fermi level, per eV and atom": 0.31, "the perfect crystal's states there": 0.38}, "LDA": {"the residual resistivity, in µΩ·cm": 257, "the same from each cell alone, µΩ·cm": [272, 253, 248], "the same from η of 0.2 to 0.6 eV, µΩ·cm": 263, "the same for the perfect crystal, which should give zero, µΩ·cm": 6.4, "states at the Fermi level, per eV and atom": 0.31, "the perfect crystal's states there": 0.37}}, "the methods' range, as % of their mean": 5, "the resistivity over the number of defects for each 100 of all the sites, µΩ·cm": {"r²SCAN": 22, "PBEsol": 21, "LDA": 21}, "each element's rough share of the states at the Fermi level within the atoms' spheres, in r²SCAN, %": {"Ta": 80, "Si": 16, "O": 4}, "the relaxed cells, in PBEsol": {"density, g/cm³": 8.63, "the perfect crystal's density, g/cm³": 9.16, "swelling over the perfect crystal with as many sites, % by volume (unsure by 0.5 points or more)": 8.8, "a guest's mean number of host atoms within 1.25 times its distance from the second nearest": {"Si": 2.0, "Ta": 1.0}, "the largest principal strain of any cell against the perfect crystal, at equal volumes, % (unsure by up to 2 points)": 1.0, "rms move of the atoms from their sites, Å": 0.24, "shortest and typical distance from an atom of the first element to the nearest of the second, Å": {"O–O": [2.33, 2.5], "O–Ta": [2.0, 2.07], "O–Si": [1.64, 1.7], "Ta–Ta": [2.87, 3.19], "Ta–Si": [2.4, 2.58], "Si–Si": [2.32, 2.51]}}, "the first cell": {"vectors, Å": [[-12.295, 4.203, 0.013], [2.508, 4.305, -13.431], [-7.429, -12.779, -6.655]], "atoms, Å": [["O", -12.9, -3.2, -15.69], ["O", -10.05, 1.11, -1.88], ["O", -3.91, -0.41, -12.83], ["O", -14.68, -1.09, -8.49], ["O", -11.01, 3.68, -6.31], ["O", -8.69, 3.72, -6.96], ["O", -1.0, 0.88, -2.69], ["O", -11.25, 0.46, -13.01], ["O", -9.67, -9.96, -8.77], ["O", -8.42, -3.34, -9.16], ["O", -5.98, 0.9, -9.33], ["O", -9.49, -6.81, -11.62], ["O", -16.19, -3.38, -17.48], ["O", -3.55, -5.21, -10.75], ["O", -13.53, 0.55, -13.71], ["O", -8.85, -4.9, -13.32], ["O", -6.41, -3.2, -17.55], ["O", -15.54, -7.6, -9.16], ["O", -7.13, 2.92, -8.62], ["O", -6.77, -4.58, -3.03], ["O", -3.54, -0.36, -6.38], ["O", -8.95, -0.85, -2.51], ["O", -3.29, -5.1, -17.44], ["Si", -9.87, -1.24, -16.73], ["Si", -13.43, -0.96, -14.48], ["Si", -13.51, -4.93, -5.54], ["Si", -11.87, -2.71, -17.01], ["Si", -8.65, -3.52, -14.42], ["Si", -13.59, -7.98, -5.61], ["Si", -7.2, -5.84, -9.91], ["Si", -11.12, -4.91, -7.74], ["Si", -8.09, -4.66, -11.81], ["Si", -9.9, -7.1, -9.9], ["Si", -6.09, -7.84, -7.84], ["Si", -8.3, -7.84, -12.4], ["Si", -5.24, -1.65, -16.91], ["Si", -8.76, -0.61, -14.43], ["Si", -8.66, -5.02, -5.46], ["Si", -7.78, -2.65, -16.57], ["Si", -3.77, -3.16, -14.6], ["Si", -8.85, -8.05, -5.79], ["Si", -9.95, -1.35, -10.01], ["Si", -13.23, -0.61, -7.66], ["Si", -11.12, -1.04, -12.17], ["Si", -12.28, -3.02, -10.0], ["Si", -8.58, -3.77, -7.53], ["Si", -11.17, -3.76, -12.29], ["Si", -10.15, -1.67, -3.42], ["Si", -11.24, 3.51, -14.56], ["Si", -10.99, -0.79, -5.55], ["Si", -12.38, -2.96, -3.41], ["Si", -6.14, 0.72, -14.52], ["Si", -11.18, -3.66, -5.56], ["Si", -14.46, -1.69, -10.06], ["Si", -6.27, -4.91, -7.75], ["Si", -3.54, -4.87, -12.48], ["Si", -4.89, -7.2, -10.0], ["Si", -13.52, -3.66, -7.76], ["Si", -16.03, -3.61, -12.22], ["Si", -14.79, -1.4, -3.39], ["Si", -3.87, -0.47, -14.6], ["Si", -3.58, -4.96, -5.62], ["Si", -2.35, -2.66, -16.85], ["Si", -10.94, 0.72, -14.68], ["Si", -16.08, -3.71, -5.52], ["Si", -4.96, -1.45, -10.08], ["Si", -8.64, -0.82, -7.76], ["Si", -6.3, -0.62, -12.32], ["Si", -7.19, -2.7, -10.14], ["Si", -3.75, -3.36, -7.8], ["Si", -5.95, -3.67, -12.36], ["Si", -4.93, -1.36, -3.35], ["Si", -5.79, 3.67, -14.37], ["Si", -6.18, -0.82, -5.49], ["Si", -7.46, -2.89, -3.24], ["Si", -1.22, 0.78, -14.53], ["Si", -6.18, -3.6, -5.6], ["Si", -7.46, 3.08, -10.28], ["Si", -11.24, 3.65, -8.04], ["Si", -8.55, 3.66, -12.42], ["Si", -9.81, 1.31, -10.07], ["Si", -6.11, 0.56, -7.59], ["Si", -8.59, 0.79, -12.29], ["Si", -7.19, 2.72, -3.22], ["Si", -11.14, 3.53, -1.18], ["Si", -8.3, 3.59, -5.3], ["Si", -9.56, 1.63, -3.46], ["Si", -6.05, 0.7, -1.1], ["Si", -8.71, 0.52, -5.52], ["Si", -12.33, 2.86, -10.12], ["Si", -3.96, -0.56, -8.02], ["Si", -1.14, -0.7, -12.27], ["Si", -2.47, -2.71, -9.87], ["Si", -10.95, 0.7, -7.82], ["Si", -13.78, 0.49, -11.97], ["Si", -12.26, 2.6, -3.31], ["Si", -3.72, -0.67, -1.08], ["Si", -1.27, -0.81, -5.53], ["Si", -2.45, -2.96, -3.28], ["Si", -8.92, 4.86, -14.48], ["Si", -13.63, 0.59, -5.56], ["Si", -2.35, 2.97, -10.1], ["Si", -5.8, 3.6, -7.78], ["Si", -3.51, 3.72, -12.33], ["Si", -4.73, 1.7, -10.15], ["Si", -1.12, 0.65, -7.79], ["Si", -3.61, 1.12, -12.19], ["Si", -9.79, -9.46, -10.39], ["Si", -13.54, -9.22, -7.8], ["Si", -11.2, -9.15, -12.38], ["Si", -4.78, 1.27, -3.32], ["Si", -1.13, 0.53, -0.98], ["Si", -3.52, 1.05, -5.42], ["Si", -12.25, -5.76, -16.72], ["Si", -16.14, -4.93, -14.52], ["Si", -13.45, -4.91, -18.85], ["Si", -7.33, 5.58, -10.05], ["Si", -10.9, -7.8, -14.55], ["Si", -6.2, 4.99, -12.28], ["Si", -12.22, -5.66, -9.91], ["Si", -16.07, -4.99, -7.75], ["Si", -13.52, -5.02, -12.16], ["Si", -14.42, -6.86, -10.2], ["Si", -11.14, -7.84, -7.76], ["Si", -13.68, -7.93, -12.33], ["Si", -9.8, 6.99, -10.1], ["Si", -8.65, -9.16, -14.56], ["Si", 1.35, 3.57, -12.24], ["Si", -0.01, 1.41, -10.08], ["Si", -8.68, 5.17, -7.92], ["Si", -11.17, 4.97, -12.29], ["Si", -17.17, -5.6, -9.96], ["Si", -8.38, -9.24, -7.87], ["Si", -5.98, -9.12, -12.3], ["Si", -7.13, -11.15, -10.14], ["Si", -16.04, -7.99, -7.57], ["Si", -10.93, 5.21, -5.56], ["Si", -14.4, -1.72, -16.55], ["Si", -6.19, -4.95, -14.52], ["Si", -6.26, -9.05, -5.67], ["Si", -5.23, -6.93, -16.65], ["Si", -13.74, -3.85, -14.24], ["Si", -16.18, -3.69, -19.15], ["Si", -7.47, -5.68, -16.79], ["Si", -11.15, -5.07, -14.53], ["Si", -8.55, -4.89, -18.98], ["Si", -9.82, -7.15, -16.79], ["Si", -6.05, -7.84, -14.51], ["Si", -1.22, 4.96, -12.29], ["Ta", -15.83, -6.45, -5.6], ["Ta", -11.04, -2.3, -14.52], ["Ta", -9.81, -4.31, -16.72], ["Ta", -11.38, -6.47, -12.31], ["Ta", -8.66, -6.43, -7.74], ["Ta", -7.23, -8.51, -10.08], ["Ta", -11.27, -6.39, -5.61], ["Ta", -6.24, -2.11, -14.46], ["Ta", -4.94, -4.29, -16.61], ["Ta", -13.41, -2.34, -12.28], ["Ta", -11.16, -2.19, -7.77], ["Ta", -10.0, -4.28, -10.02], ["Ta", -13.54, -2.21, -5.54], ["Ta", -8.79, 2.12, -14.53], ["Ta", -7.49, 0.01, -16.7], ["Ta", -6.11, -6.4, -12.29], ["Ta", -3.86, -6.5, -7.66], ["Ta", -14.79, -4.28, -9.98], ["Ta", -6.07, -6.39, -5.65], ["Ta", -1.34, -1.86, -14.67], ["Ta", -12.27, 0.0, -16.77], ["Ta", -8.67, -2.0, -12.25], ["Ta", -6.08, -2.1, -7.75], ["Ta", -5.07, -4.13, -9.88], ["Ta", -8.6, -2.27, -5.52], ["Ta", -3.61, 2.26, -14.55], ["Ta", -4.76, -4.23, -3.46], ["Ta", -10.95, 2.33, -12.22], ["Ta", -8.63, 1.81, -7.74], ["Ta", -7.56, -0.14, -10.11], ["Ta", -11.11, 1.83, -5.44], ["Ta", -8.45, 2.15, -0.97], ["Ta", -7.24, 0.09, -3.37], ["Ta", -3.65, -2.27, -12.09], ["Ta", -13.38, 2.05, -7.79], ["Ta", -12.26, 0.03, -9.98], ["Ta", -3.68, -2.26, -5.47], ["Ta", 1.25, 2.19, -14.53], ["Ta", -12.41, -0.19, -3.38], ["Ta", -6.19, 2.2, -12.35], ["Ta", -3.52, 2.26, -7.88], ["Ta", -2.42, 0.06, -9.98], ["Ta", -6.06, 2.06, -5.49], ["Ta", -11.23, -10.7, -7.65], ["Ta", -2.52, -0.28, -3.35], ["Ta", -8.53, 6.42, -12.27], ["Ta", -13.56, -6.45, -14.48], ["Ta", -4.78, 4.35, -10.14], ["Ta", -15.97, -6.3, -12.25], ["Ta", -13.43, -6.39, -7.67], ["Ta", -12.32, -8.48, -10.07], ["Ta", -1.19, 2.19, -12.3], ["Ta", 1.22, 2.25, -7.93], ["Ta", -9.85, 4.25, -10.16], ["Ta", -1.13, 2.27, -5.72], ["Ta", -18.39, -6.41, -7.68], ["Ta", -9.81, 4.29, -3.31], ["Ta", -6.27, -6.36, -19.07], ["Ta", -15.98, -2.23, -14.42], ["Ta", -14.62, -4.37, -16.58], ["Ta", -11.06, -6.35, -18.99], ["Ta", -8.55, -6.46, -14.64], ["Ta", -7.35, -8.5, -16.73]]}, "run_times": ["relaxations with the learned potential PET-MAD, and not DFT, 5 runs (55 to 212 atoms): 24 to 154 s each on 4 vCPUs (AMD EPYC).", "PBEsol relaxation, in VASP, 11 runs (189 to 212 atoms): 528 to 5,790 s each on 32 vCPUs (AMD EPYC, Intel Xeon).", "r²SCAN single point with optical matrix elements, in VASP, 6 runs (189 to 212 atoms): 995 to 2,016 s each on 32 vCPUs (AMD EPYC, Intel Xeon).", "PBEsol single point with optical matrix elements, in VASP, 6 runs (189 to 212 atoms): 583 to 1,569 s each on 32 vCPUs (AMD EPYC).", "LDA single point with optical matrix elements, in VASP, 6 runs (189 to 212 atoms): 765 to 1,338 s each on 32 vCPUs (AMD EPYC, Intel Xeon)."]}